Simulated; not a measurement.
{"formula": "BaCuS2", "space_group": "P4/nmm", "property": "electric field gradients and quadrupole couplings", "method": {"name": "r²SCAN", "program": "dft", "known_error": "In our tests on 74 crystals, 83 quadrupole couplings of various elements lay typically 10% from the measured ones, and within 25% four times in five, though small ones can be far off."}, "notes": ["The gradients are for atoms at rest. Vzz is the tensor's principal value of largest size. A coupling is the size of eQVzz/h, for the isotope's tabulated quadrupole moment Q (Stone, IAEA, INDC(NDS)-0833, 2021). A site's number counts its element's sites in the structure's order."], "caution": "Some of these results are doubtful; see the notes after them.", "values": {"sites": {"Ba": {"Vzz_1e21_V_per_m2": 5.86, "asymmetry": 0.0, "isotope": "137Ba", "quadrupole_coupling_size_MHz": 33.5, "highest_NQR_line_MHz": 16.7}, "Cu": {"Vzz_1e21_V_per_m2": -6.75, "asymmetry": 0.0, "Vzz_axis": "along c (towards a neighbouring S)", "isotope": "63Cu", "quadrupole_coupling_size_MHz": 35.9, "highest_NQR_line_MHz": 17.9}, "S1": {"Vzz_1e21_V_per_m2": -9.5, "asymmetry": 0.0, "isotope": "33S", "quadrupole_coupling_size_MHz": 15.9, "highest_NQR_line_MHz": 7.97}, "S2": {"Vzz_1e21_V_per_m2": 5.41, "asymmetry": 0.0, "isotope": "33S", "quadrupole_coupling_size_MHz": 9.07, "highest_NQR_line_MHz": 4.54}}}, "structure": {"origin_choice": 2, "cell": {"a": 4.474, "c": 9.063}, "sites": [["Ba", "2c", 0.25, 0.25, 0.3047], ["Cu", "2c", 0.25, 0.25, 0.9072], ["S", "2a", 0.75, 0.25, 0], ["S", "2c", 0.25, 0.25, 0.6511]], "relaxed_in": "r²SCAN", "starting_structure": "a calculated one from the Materials Project"}, "ground_state": {"method": "r²SCAN", "program": "dft", "energy_above_hull_meV_per_atom": 0, "magnetic_order": "none"}, "notes_on_the_results": {"notes": ["By Löwdin's projections, Cu's d orbitals hold 9.62 electrons, and dxy + dx²−y² − (dxz + dyz)/2 − dz² is −0.12, with z along the axis of Vzz. These counts move charge from anions to cations, so they compare only between sites with like neighbours, and to about 0.03 electron. A positive imbalance makes Vzz more positive, but uneven p orbitals, which aren't counted, often outweigh it.", "At Ba, S1 and S2, a coarser mesh of k-points may change the gradient by up to a quarter, or by 0.04 × 10²¹ V/m² where it is small."]}, "run_times": {"this_property": ["r²SCAN single point with electric field gradients (8 atoms, 2,250 k-points): 14 s on 16 vCPUs (AMD EPYC).", "r²SCAN single point with electric field gradients (8 atoms, 980 k-points): 27 s on 4 vCPUs (AMD EPYC).", "r²SCAN single point (8 atoms, 486 k-points): 18 s on 4 vCPUs (AMD EPYC).", "Together these used 6.7 vCPU-minutes."]}}